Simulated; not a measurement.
{"formula": "MnWO4", "space_group": "P2/c", "property": "relaxed structure and ground state", "method": {"name": "vdW-DF3-opt2", "program": "VASP 6.6.1", "in_general": "The crystal is relaxed with density functional theory in VASP, a plane-wave PAW code, using vdW-DF3-opt2, a nonlocal van der Waals functional, with spin. DFT starts from a learned potential's guess (PET-MAD or PET-OMat) where that lies near the starting structure, and from the starting structure too where the guess goes far. A few collinear magnetic orders are tried wherever a moment survives, and the relaxation keeps the starting symmetry unless such an order lowers it. All this is at 0 K, for perfectly ordered crystals, without zero-point energy, spin–orbit coupling or a Hubbard U. VASP gives the energies, forces and stresses, and our own optimiser moves the atoms and the cell, with the stress corrected for the finite cutoff.", "caveats": ["This functional's exchange is a GGA's, which makes a magnetic insulator's gap far too narrow, or closes it. In our test rev-vdW-DF2 gave NiCl₂ 1.0 eV, where HSE06 gave 4.2."]}, "notes": ["This functional's exchange is a GGA's, which makes a magnetic insulator's gap far too narrow, or closes it. In our test rev-vdW-DF2 gave NiCl₂ 1.0 eV, where HSE06 gave 4.2."], "structure": {"cell": {"a": 4.728, "b": 5.727, "c": 4.991, "beta": 91.02}, "sites": [["Mn", "2e", 0, 0.1758, 0.25], ["W", "2f", 0.5, 0.678, 0.25], ["O", "4g", 0.2422, 0.1237, 0.5993], ["O", "4g", 0.283, 0.3936, 0.0627]], "relaxed_in": "vdW-DF3-opt2", "starting_structure": "a measured one from the Crystallography Open Database", "before_relaxation": {"space_group": "P2/c", "cell": {"a": 4.828, "b": 5.761, "c": 4.997, "beta": 91.14}, "sites": [["Mn", "2e", 0, 0.1849, 0.25], ["W", "2f", 0.5, 0.68, 0.25], ["O", "4g", 0.25, 0.125, 0.608], ["O", "4g", 0.289, 0.398, 0.059]]}}, "values": {"volume_Å3_per_atom": 11.26, "density_g_per_cm3": 7.44, "formation_energy_eV_per_atom": -2.139, "band_gap_eV": 1.15, "least_direct_gap_eV": 1.27, "magnetic_order": "antiferromagnetic", "net_spin_moment_μB_per_formula_unit": 0.0, "largest_atomic_spin_moment_μB": 3.87}, "measured": ["Measured at an unlisted temperature: a = 4.828 Å, b = 5.761 Å, c = 4.997 Å and β = 91.14° (Zeitschrift für Kristallographie 207, 193, 1993; COD 9013908). The relaxed volume is 2.8% smaller. In the measured cell, the relaxed fractional coordinates put every atom within 0.06 Å of its measured place."], "notes_on_the_results": {"notes": ["Relaxed MnWO₄: space group P2/c, 12 atoms in the primitive cell, 11.26 Å³ per atom, 7.44 g/cm³", "Neighbours: Mn has 6 O (2 at 2.07, 2 at 2.09 and 2 at 2.20 Å) [MnO₆ octahedron, angles 78 to 106°]. W has 6 O (2 at 1.82, 2 at 1.93 and 2 at 2.13 Å) [WO₆ octahedron, uneven bonds, angles 75 to 103°]. O1 has 1 W at 1.82 Å and 2 Mn at 2.09 and 2.20 Å. O2 has 2 W at 1.93 and 2.13 Å and 1 Mn at 2.07 Å. The shortest Mn–Mn distance is 3.21 Å, W–W 3.22 Å and Mn–W 3.51 Å.", "Formation energy: −2.139 eV per atom, from antiferromagnetic fcc Mn (space group Fm-3m, not its usual form), bcc W (space group Im-3m) and O₂ molecules.", "Magnetism: antiferromagnetic, with no net moment. Spins are parallel out to 4.47 Å, and opposed in all of the Mn–Mn pairs at 4.73 Å and in none at 4.99 Å. The spins form alternating (100) layers, 4.7 Å apart. The moments within atomic spheres, whose radii are about 0.4 of each atom's shortest bond and so grow with it, are Mn ±3.87 μB.", "This is the lowest state found from 14 collinear starts. On the structure relaxed from parallel spins, rougher runs with fewer k-points give the states these energies in meV per Mn, by the share of Mn–Mn pairs that are opposed: this order (none at 3.22 Å and all at 4.75 Å), −51; all at 3.22 Å and all at 4.75 Å, −45; half at 3.22 Å and none at 4.75 Å, −45; half at 3.22 Å and all at 4.75 Å, −44; parallel, 0. With each relaxed and with the full k-points, this state lies 53 meV per Mn below parallel spins. The list leaves out further states, from −44 up.", "Band gap (vdW-DF3-opt2): 1.15 eV, indirect. The least direct gap is 1.27 eV. That is in the zone of the magnetic cell, which is twice as large as the crystal's primitive cell and folds its bands."]}, "run_times": {"this_calculation": ["VASP, vdW-DF3-opt2 single point, 10 runs (12 atoms, spin-polarised): from 76 s (36 k-points, light settings) to 3.7 min (192 k-points) on 16 vCPUs, summing to 22 min.", "VASP, vdW-DF3-opt2 single point, 13 runs (spin-polarised): from 2.4 min to 12 min (both of those: 24 atoms, 36 k-points, light settings) on 32 vCPUs (AMD EPYC), summing to 77 min.", "The learned potential PET-OMat, finite-difference Hessian to precondition DFT's relaxation, 3 runs: from 7 s to 12 s (both of those: 12 atoms) on 4 vCPUs (AMD EPYC), summing to 28 s.", "VASP, vdW-DF3-opt2 relaxation, 2 runs (12 atoms, spin-polarised): 5.8 min (36 k-points, 5 steps) and 5.9 min (72 k-points, 3 steps) on 16 vCPUs (AMD EPYC).", "VASP, vdW-DF3-opt2 relaxation (24 atoms, 16 k-points, spin-polarised, 4 steps): 17 min on 32 vCPUs (AMD EPYC).", "VASP, vdW-DF3-opt2 single point with band energies (24 atoms, 72 k-points, bands at 185 k-points, spin-polarised): 23 min on 32 vCPUs (AMD EPYC).", "Together these used 72 vCPU-hours."]}}